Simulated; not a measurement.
{"formula": "Sr2Ti7O16", "space_group": "R-3", "property": "band gap under pressure", "method": {"name": "r²SCAN, from cells of slightly less and more volume with the shape and atoms relaxed, at 0 K", "program": "dft", "known_error": "In our tests of r²SCAN on nine mostly stiff crystals without moments, the gap's dE/d ln V was on average 1.0 eV from the measured one and its dE/dP 7 meV per GPa, though a soft crystal's error per GPa can be many times that."}, "notes": ["The remaining notes are on the crystal's structure and ground state.", "The gap in r²SCAN is typically 20 to 30% too narrow, by our tests."], "structure": {"cell": {"a": 6.094, "c": 25.025}, "sites": [["Sr", "6c", 0, 0, 0.3333], ["Ti", "3a", 0, 0, 0], ["Ti", "18f", 0.0007, 0.3731, 0.8831], ["O", "6c", 0, 0, 0.2323], ["O", "6c", 0, 0, 0.4322], ["O", "18f", 0.0059, 0.2699, 0.9551], ["O", "18f", 0.0171, 0.2837, 0.1373]], "relaxed_in": "r²SCAN", "starting_structure": "a guess, made by putting other elements into a known structure and scaling its cell"}, "values": {"gap_slope_with_pressure_meV_per_GPa": 13.4, "gap_slope_with_log_volume_eV": -2.78, "least_direct_gap_slope_with_log_volume_eV": -3.19, "hydrostatic_bulk_modulus_GPa": 207}, "ground_state": {"method": "r²SCAN", "program": "dft", "energy_above_hull_meV_per_atom": 69, "band_gap_eV": 2.97, "magnetic_order": "none"}, "notes_on_the_results": {"notes": ["With 2% less and more volume (steps of 0.02 in ln V), and the shape and atoms relaxed, the pressure changes by +4.33 and −3.95 GPa, which is a bulk modulus of 207 GPa. Each 1% of volume changes a by 0.36% and c by 0.28%.", "The r²SCAN gap changes by +55 meV when squeezed and by −56 meV when stretched, so dE/d ln V is −2.78 eV and dE/dP is 13.4 meV per GPa.", "The least direct gap changes by +64 meV when squeezed and by −64 meV when stretched, so its dE/d ln V is −3.19 eV and its dE/dP is 15.4 meV per GPa."]}, "run_times": {"this_property": ["r²SCAN relaxation in a fixed cell, 5 runs (25 atoms, 196 k-points): from 15 s (2 steps) to 24 s (5 steps) on 16 vCPUs (AMD EPYC), summing to 1.7 min.", "r²SCAN single point with band energies, 3 runs (25 atoms, 49 k-points, bands at 37 k-points): 8 to 11 s each on 16 vCPUs (AMD EPYC), summing to 28 s.", "Together these used 34 vCPU-minutes."]}}